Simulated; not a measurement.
{"formula": "SrMn2O4", "space_group": "Pbcm", "property": "relaxed structure and formation energy", "method": {"name": "r²SCAN+U (U = 1.7 eV on Mn)", "program": "dft", "known_error": "On oxides and halides with a U in our tests, it missed measured formation enthalpies by 0.03 eV per atom and volumes by 1% on average. Its competing phases and elements may have used any of our builds. Put on one zero, their energies agreed within 0.13 meV per atom in nine of ten, but about one magnetic run in fifty ended in another state."}, "notes": ["A learned potential took the relaxation's first steps, and DFT finished it. No distortion of lower symmetry was looked for, except any that an order of spins or orbitals brings, so the crystal may be unstable against one.", "The hull is built from a list of measured and predicted phases of these elements, in the same method. Most of those were relaxed by a learned potential and then loosely by DFT, which in a few left the potential's cell as it was.", "The energies of the metals with a U, and of O₂, F₂ and Cl₂, each have a shift that is fitted to measured formation enthalpies.", "A label such as O1 counts that element's sites, in the structure's order.", "The formation energy is relative to fcc Sr (ferromagnetic in r²SCAN, unlike the real metal; the moments lower that metal by about 8 meV per Sr atom), Mn's fitted energy and O₂'s fitted energy.", "Its gap is called direct or indirect in the zone of the magnetic cell, which is twice as large as the crystal's primitive cell and folds its bands.", "In our tests on oxides, the gap in r²SCAN with a U missed measured ones by 0.5 eV on average, and was about as often too wide as too narrow.", "r²SCAN+U can choose the wrong magnetic order, or give one to a crystal that really has none."], "caution": "Some of these results are doubtful; see the notes after them.", "values": {"formation_energy_eV_per_atom": -2.407, "energy_above_hull_meV_per_atom": 6, "band_gap_eV": 2.63, "gap_is_direct": false, "least_direct_gap_eV": 2.65, "density_g_per_cm3": 5.19, "volume_Å3_per_atom": 11.95, "magnetic_order": "antiferromagnetic", "kind_of_order_is_decided_in_this_method": true, "net_moment_μB_per_formula_unit": 0.0, "dimensions_of_bonding": 3, "is_polar": false, "nearest_neighbours_Å": {"Mn–O": 1.9, "Sr–O": 2.43}, "neighbours": {"Sr": "8 O at 2.43 to 2.71 Å [1 more O at 3.32 Å]", "Mn": "6 O (4 at 1.90 to 1.95 and 2 at 2.43 to 2.71 Å) [MnO₆ octahedron, uneven bonds, angles 81 to 98°]", "O1": "4 Mn (2 at 1.95 and 2 at 2.71 Å, the nearest two 110° apart) and 2 Sr at 2.71 Å", "O2": "2 Mn at 1.90 Å (141° apart) and 2 Sr at 2.43 and 2.49 Å", "O3": "3 Mn (1 at 1.90, 1 at 1.93 and 1 at 2.43 Å, the nearest two 99° apart) and 2 Sr at 2.52 and 2.60 Å"}, "shortest_distances_of_other_pairs_Å": {"Mn–Mn": 2.92, "Sr–Mn": 3.23, "Sr–Sr": 3.31}, "lowest_mixture_of_other_formulas": [{"formula": "Sr2Mn2O5", "space_group": "Pbam", "share_of_atoms": 0.429, "formation_energy_eV_per_atom": -2.611, "structure_is_from": "the Materials Project"}, {"formula": "Mn3O4", "space_group": "I4_1/amd", "share_of_atoms": 0.333, "formation_energy_eV_per_atom": -2.061}, {"formula": "SrMnO3", "space_group": "C222_1", "share_of_atoms": 0.238, "formation_energy_eV_per_atom": -2.551, "structure_is_from": "the Materials Project"}], "energy_above_that_mixture_meV_per_atom": 6}, "structure": {"cell": {"a": 3.313, "b": 10.215, "c": 9.889}, "sites": [["Sr", "4d", 0.1788, 0.1512, 0.25], ["Mn", "8e", 0.2981, 0.6084, 0.5685], ["O", "4c", 0.042, 0.25, 0], ["O", "4d", 0.3069, 0.8293, 0.25], ["O", "8e", 0.3017, 0.524, 0.1032]], "relaxed_in": "r²SCAN+U (U = 1.7 eV on Mn)", "before_relaxation": {"source": "a guess, made by putting other elements into another crystal's structure, and relaxing or resizing it with learned potentials", "space_group": "Pbcm", "cell": {"a": 3.334, "b": 10.287, "c": 9.881}, "sites": [["Sr", "4d", 0.1665, 0.1513, 0.25], ["Mn", "8e", 0.308, 0.6085, 0.5682], ["O", "4c", 0.0248, 0.25, 0], ["O", "4d", 0.3214, 0.83, 0.25], ["O", "8e", 0.3106, 0.526, 0.1039]]}}, "notes_on_the_results": {"notes": ["Through its 8 O, Sr shares faces with 2 Sr, edges with 10 Mn, and corners with 2 Sr and 4 Mn. Through its 6 O, Mn shares edges with 5 Sr and 5 Mn, and corners with 2 Sr and 3 Mn (Mn–O–Mn 141 to 161°).", "Another structure of this formula, one built by analogy with a form of MgMn₂O₄, in space group I4_1/amd, lies 96 meV per atom above the crystal.", "Not all of this formula's structures in our list were calculated, and another may lie nearer to the crystal in energy than the one that is 96 meV per atom higher.", "The relaxed crystal is itself among the listed phases, one built by analogy.", "In rougher runs, whose k-points may differ, another magnetic order lies only 0.4 meV per Mn above the one that is given, and has a gap in r²SCAN+U that is about 0.4 eV narrower.", "Occupations of the d shells' natural orbitals, out of 1 for each spin, with U = 1.7 eV on Mn: Mn, majority 1.00 × 2, 0.99, 0.97, 0.47 and minority 0.27, 0.11 × 2, 0.09, 0.07.", "The electrons with a U may settle in several states, and this is the lowest that a search found in this cell."]}, "run_times": {"relaxation_and_ground_state": ["The learned potential PET-OMat, first guess at the structure, which DFT may not use (28 atoms): 12 s on 4 vCPUs (AMD EPYC).", "r²SCAN+U single point, 25 runs (spin-polarised): from 22 s to 57 s (both of those: 28 atoms, 20 k-points, light settings) on 4 vCPUs, summing to 15 min.", "r²SCAN+U single point, 21 runs (spin-polarised): from 7 s (28 atoms, 20 k-points, light settings) to 37 s (28 atoms, 120 k-points) on 16 vCPUs (AMD EPYC), summing to 4.7 min.", "r²SCAN+U search for the lowest filling of the orbitals, 2 runs (spin-polarised, light settings): 45 s (28 atoms, 6 k-points) and 69 s (56 atoms, 4 k-points) on 4 vCPUs (Intel Xeon).", "r²SCAN+U relaxation, 4 runs (spin-polarised, 6 steps): from 20 s to 26 s (both of those: 28 atoms, 32 k-points) on 16 vCPUs (AMD EPYC), summing to 92 s.", "r²SCAN+U single point with band energies, 2 runs (56 atoms, 60 k-points, spin-polarised): 31 s (bands at 11 k-points) and 66 s (bands at 54 k-points) on 16 vCPUs (AMD EPYC).", "Together these used 3.2 vCPU-hours."]}}